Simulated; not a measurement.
{"formula": "KCdCoCl5", "space_group": "C2/c", "property": "refractive index and optical absorption", "method": {"name": "r²SCAN+U+rVV10 by independent particles, moved to HSE06's gap, without excitons, local fields, phonons or spin–orbit coupling", "program": "dft", "known_error": "We have no test on magnets, and in our tests on 54 other crystals with direct gaps over 1.2 eV, it missed the refractive index measured below the gap by 3% on average."}, "notes": ["In a magnet one shift for all transitions is crude, and those within an ion's own shell, which colour many such crystals, are missing.", "The onsets share the error of HSE06's gap. In our tests on 44 magnetic insulators of 3d metals, HSE06 missed the measured gap, mostly an edge of absorption, by 0.7 eV on average, and was usually too wide.", "The remaining notes are on the crystal's structure and ground state.", "In our tests on five chlorides and bromides, the gap in r²SCAN with a U was up to 1.5 eV too narrow.", "r²SCAN+U+rVV10 can choose the wrong magnetic order, or give one to a crystal that really has none."], "values": {"refractive_index_at_long_wavelengths": 1.73, "electronic_permittivity": 2.98, "refractive_index_at_589_nm": 1.75, "refractive_index_at_589_nm_by_polarisation": {"nearly perpendicular to the bc plane": 1.74, "along b": 1.76, "at 8° from c": 1.77}, "birefringence_at_long_wavelengths": 0.029, "birefringence_at_589_nm": 0.032, "abbe_number": 36, "onset_of_direct_absorption_at_1_per_μm_eV": 4.71, "onset_above_band_gap_eV": 0.16, "onset_of_direct_absorption_at_10_per_μm_eV": 4.79, "direct_absorption_at_589_nm_per_μm": 0, "efficiency_of_an_ideal_solar_cell_0.5_μm_thick_by_direct_absorption_percent": 0.0}, "structure": {"cell": {"a": 8.594, "b": 11.592, "c": 9.158, "beta": 112.08}, "sites": [["K", "4e", 0, 0.3516, 0.25], ["Cd", "4a", 0, 0, 0], ["Co", "4e", 0, 0.6844, 0.25], ["Cl", "4e", 0, 0.0873, 0.25], ["Cl", "8f", 0.1236, 0.2061, 0.6183], ["Cl", "8f", 0.1805, 0.4286, 0.9456]], "relaxed_in": "r²SCAN+U+rVV10 (U = 2.3 eV on Co)", "starting_structure": "a calculated one from the Alexandria database"}, "ground_state": {"method": "r²SCAN+U+rVV10", "program": "dft", "energy_above_hull_meV_per_atom": 41, "magnetic_order": "antiferromagnetic"}, "notes_on_the_results": {"notes": ["Every transition is moved up by 0.97 eV, which makes the least direct gap 4.59 eV, as in HSE06. The band gap in HSE06 is 4.54 eV, and without phonons nothing is absorbed between the two.", "The transition across r²SCAN+U+rVV10's least direct gap is forbidden or nearly so: its Kane energy 2|p|²/m is under 0.01 eV. The first transition at that point whose mean Kane energy is 1 eV or more lies 1.81 eV higher.", "The polarisations' onsets lie close together: their spread, from where one reaches 1 per μm to where all do, is 0.02 eV.", "Up to 12 eV, the mean ε₂, smoothed by 0.1 eV, has peaks of 0.74 at 4.9 eV, 2.6 at 8.1 eV and 3.7 at 9.6 eV."]}, "run_times": {"this_property": ["HSE06 single point with band energies (32 atoms, 8 k-points, bands at 5 k-points, spin-polarised): 2.3 min on 32 vCPUs (Intel Xeon).", "r²SCAN+U+rVV10 single point with independent-particle optics (32 atoms, 48 k-points, 24-point k-mesh for the optics, 334 bands, k·p interpolation between the k-points, spin-polarised): 3.8 min on 16 vCPUs (Intel Xeon).", "r²SCAN+U+rVV10 single point with independent-particle optics (32 atoms, 48 k-points, 1 k-point for the optics, 95 empty bands, spin-polarised): 2.4 min on 16 vCPUs (Intel Xeon).", "Together these used 2.8 vCPU-hours."]}}